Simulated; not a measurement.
{"series": "AlH(hfac)* (hfac is hexafluoroacetylacetonate, C5HO2F6), on the clean faces of conductors", "what_changes": "the face", "about": "These values are gathered from the members' own records, and the series may have further members that aren't given here. A pair of members is compared in the methods that have both. The methods disagree on it if two put it in opposite orders, each by more than any stated margin, and it's otherwise too close to tell if one is within that margin. Signs are counted likewise. A percentage is null where the mean size is within the margin. Agreement between methods doesn't show that they're right.", "quantities": [{"quantity": "the energy of Al(solid) + 2 H2O(g) + 5 CH4(g) + 6 HF(g) → AlH(hfac)* + 14 H2(g), in eV", "methods_and_checks": ["Plane-wave PAW DFT. rev-vdW-DF2 made the structures and vibrations, from starts that learned potentials proposed, and r²SCAN+rVV10, optB88-vdW and RPBE are single points on those structures. optB88-vdW is close kin to rev-vdW-DF2, so their agreement shows little, and RPBE has no dispersion, so it binds large fragments too weakly. A star marks what is adsorbed. Each fragment is alone in its cell on a clean face, where a film that grows is crowded and rough. Energies are electronic, with no zero-point energy unless they say so. Against 9 binding energies of H, O and small molecules on Ru, Rh and Ir, derived from measurements, the mean absolute error was 0.33 eV (29% of the mean size) in rev-vdW-DF2, 0.49 (43%) in r²SCAN+rVV10, 0.33 (29%) in optB88-vdW and 0.29 (25%) in RPBE. In rev-vdW-DF2, all of them were too strong. RPBE's error is mostly that of NH₃ and two alkanes, which it binds too weakly or not at all. In rev-vdW-DF2, 7 differences between them of over 0.2 eV (0.61 on average) were 25% off, and 100% had the right sign. So rev-vdW-DF2 missed our pass mark (0.2 eV and 25%, with differences under 50% off and 85% right in sign). Trends between faces are barely tested. No measured case had a halogen, a precursor or a large ligand, or was on Mo or a compound. In all 26 whole reactions that were checked against tabulated enthalpies (of metal halides, carbonyls and RuO₄), all four methods put the way from the gaseous precursor to the film too far uphill, by a mean 1.6 to 1.9 eV a molecule (47% to 57% of the mean size). Their spread doesn't show this error, and how it's shared among the steps is unknown."], "members": [{"member": "Cu(111)", "rev-vdW-DF2": 7.32, "r²SCAN+rVV10": 7.76, "optB88-vdW": 6.82, "RPBE": 9.91}, {"member": "Ir(111)", "note": "It is 0.40 eV higher in rev-vdW-DF2 in the lowest pose found with no bond past the usual limit. In DFT 1 of its 4 starts didn't stay whole, and the lowest of those became Al(hfac)* + H*, so this minimum may be a high and short-lived one, whose energy is no guide to how strongly the face binds it.", "rev-vdW-DF2": 5.45, "r²SCAN+rVV10": 5.47, "optB88-vdW": 5.07, "RPBE": 9.2}, {"member": "Rh(111)", "rev-vdW-DF2": 5.49, "r²SCAN+rVV10": 5.53, "optB88-vdW": 5.05, "RPBE": 9.36}, {"member": "Ru(0001)", "rev-vdW-DF2": 5.37, "r²SCAN+rVV10": 5.43, "optB88-vdW": 5.02, "RPBE": 9.45}, {"member": "η₂-CuAl(001)", "note": "In DFT 1 of its 4 starts didn't stay whole, and the lowest of those became AlH(CF2C(O)CHC(CF3)O)* + F*, so this minimum may be a high and short-lived one, whose energy is no guide to how strongly the face binds it.", "rev-vdW-DF2": 5.68, "r²SCAN+rVV10": 6.2, "optB88-vdW": 5.0, "RPBE": 9.06}, {"member": "θ-CuAl₂(001)", "rev-vdW-DF2": 6.14, "r²SCAN+rVV10": 6.74, "optB88-vdW": 5.5, "RPBE": 9.32}, {"member": "θ-CuAl₂(101)", "rev-vdW-DF2": 6.68, "r²SCAN+rVV10": 7.23, "optB88-vdW": 6.05, "RPBE": 9.97}], "agreement": {"margin": 0.05, "all methods but RPBE": {"on_each_member's_sign": {"agree": 7, "disagree": 0}, "on_each_pair's_order": {"agree": 15, "disagree": 1, "too_close_to_tell": 5}}, "all methods": {"on_each_member's_sign": {"agree": 7, "disagree": 0}, "on_each_pair's_order": {"agree": 12, "disagree": 7, "too_close_to_tell": 2}}, "r²SCAN+rVV10 against rev-vdW-DF2": {"on_each_member's_sign": {"agree": 7, "disagree": 0}, "on_each_pair's_order": {"agree": 19, "disagree": 0, "too_close_to_tell": 2}, "mean_difference": 0.319, "mean_absolute_difference_as_percent_of_the_mean_size": 5.3, "mean_absolute_difference_in_changes_between_members_as_percent_of_their_mean_size": 35.9}, "optB88-vdW against rev-vdW-DF2": {"on_each_member's_sign": {"agree": 7, "disagree": 0}, "on_each_pair's_order": {"agree": 15, "disagree": 1, "too_close_to_tell": 5}, "mean_difference": -0.517, "mean_absolute_difference_as_percent_of_the_mean_size": 8.6, "mean_absolute_difference_in_changes_between_members_as_percent_of_their_mean_size": 19.0}, "RPBE against rev-vdW-DF2": {"on_each_member's_sign": {"agree": 7, "disagree": 0}, "on_each_pair's_order": {"agree": 12, "disagree": 7, "too_close_to_tell": 2}, "mean_difference": 3.45, "mean_absolute_difference_as_percent_of_the_mean_size": 57.3, "mean_absolute_difference_in_changes_between_members_as_percent_of_their_mean_size": 70.4}}}]}